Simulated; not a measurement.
{"formula": "OsSb2", "space_group": "Pnnm", "property": "elastic stiffness", "method": {"name": "r²SCAN, from the stresses under strains of about 1% with the atoms relaxed, at 0 K", "program": "dft", "known_error": "In our tests of r²SCAN on semiconductors and insulators without moments, the bulk modulus was typically 6% from the measured one (167 crystals), and the shear modulus 4%, mostly too high (57)."}, "notes": ["The constants are the independent ones, in Voigt's notation, with x along a and y in the plane of a and b.", "The first three moduli are a polycrystal's, as Hill's means of Reuss's and Voigt's bounds, and they give the sound speeds and the Debye temperature. The hydrostatic bulk modulus is a single crystal's, in the limit of zero pressure. The minimum conductivity is Cahill's estimate of what vibrations alone would carry in the same solid fully disordered, at high temperature, and isn't the crystal's.", "An elastically stable crystal can still have unstable vibrations.", "The values leave out spin–orbit coupling."], "caution": "The crystal's structure or ground state is in some doubt; see the notes after the results.", "values": {"bulk_modulus_GPa": 139, "shear_modulus_GPa": 98.9, "young_modulus_GPa": 240, "poisson_ratio": 0.21, "elastically_stable": true, "elastic_constants_GPa": {"C11": 275, "C12": 96.5, "C13": 88.9, "C22": 336, "C23": 40.6, "C33": 217, "C44": 64.6, "C55": 114, "C66": 138}, "density_g_per_cm3": 11.1, "hydrostatic_bulk_modulus_GPa": 137, "bulk_modulus_bounds_GPa": [137, 142], "shear_modulus_bounds_GPa": [94.3, 103], "universal_anisotropy_index": 0.52, "bulk_over_shear_modulus": 1.41, "young_moduli_along_x_y_z_GPa": [219, 301, 188], "linear_compressibilities_along_x_y_z_per_TPa": [1.79, 2.04, 3.49], "longitudinal_sound_speed_km_per_s": 4.95, "transverse_sound_speed_km_per_s": 2.99, "mean_sound_speed_km_per_s": 3.3, "debye_temperature_K": 353, "minimum_lattice_thermal_conductivity_W_per_m_K": 0.78}, "measured": ["Measured: density 11.45 g/cm³ (loellingite).", "Measured: density 11.291 g/cm³ (loellingite)."], "structure": {"cell": {"a": 5.967, "b": 6.723, "c": 3.243}, "sites": [["Os", "2a", 0, 0, 0], ["Sb", "4g", 0.1819, 0.3589, 0]], "relaxed_in": "r²SCAN", "starting_structure": "a measured one from the Crystallography Open Database"}, "ground_state": {"method": "r²SCAN", "program": "dft", "energy_above_hull_meV_per_atom": 0, "magnetic_order": "none"}, "notes_on_the_results": {"notes": ["The remaining notes are on the crystal's structure and ground state.", "Without spin–orbit coupling, a narrow gap in r²SCAN of a compound of Sb, Te, Hg or Tl can be too wide as well as too narrow."]}, "run_times": {"this_property": ["r²SCAN relaxation in a fixed cell for the elastic constants, 6 runs (6 atoms, 396 k-points): from 13 s to 17 s (both of those: 4 steps) on 16 vCPUs (AMD EPYC), summing to 87 s."]}}